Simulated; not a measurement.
{"film": "amorphous InGaZnO₄", "defect": "one or two trapped holes", "series": "Trapped holes in amorphous InGaZnO₄, from site to site", "method": "Plane-wave PAW DFT in our DFT code, at the one k-point (¼, ¼, ¼) and at the film's own fixed lattice. r²SCAN found the structures, with the middle of a smooth cutoff at 330 eV in the searches and then at 540 eV. HSE06, DD-PBE0 and HISS are single points at those structures, at 510 eV. DD-PBE0 has 1/ε∞ = 0.276 of exact exchange, by the film's calculated ε∞, and HISS is a double range-separated hybrid. An even number of electrons was relaxed without spin, and then tested for a lower magnetic state in r²SCAN, but not in the hybrids. \"HSE06, relaxed\" is no single point, but has each structure converged again in HSE06. At each charge DFT relaxed starting structures about the site. Where a first round of those gave a form of the wanted sort, with an even number of electrons, a learned potential proposed more. The lowest form of that sort was taken, which needn't be the lowest in the cell. Where hops were searched, it then settled, step by step, into any lower minimum that it reaches with its charge kept, either over less than 0.2 eV or, if that minimum is no hop away, by a way no higher than its lowest hop. The film wasn't annealed about it. No atom comes or goes, and charge 0 is the perfect film. At +2 two O are bonded, as a peroxide. The first starts lay within about 3.5 Å of the chosen O, and were followed wherever they relaxed to. At +1 one hole is trapped, within 4.2 Å of the chosen O, and may lie on other atoms. A single hole counts as trapped if two atoms have at least 0.45 of its spin in r²SCAN, by Hirshfeld's moments. r²SCAN tends to spread a hole, and to distort the film too little about it. It may find none where a hybrid would, and the hybrids' single points may bind one too weakly. That, or a missed form, would make the correlation energy U too low. So a hole was also relaxed in HSE06 directly, with the metals pushed back from one O near the defect, and the spin set there. It began from r²SCAN's lowest minimum, or from the form with no hole, and r²SCAN's starts may include its result. In \"HSE06, relaxed\", levels and comparisons between sites take the lower of the two forms, unless that hole went over 4.2 Å away. Where it's over 0.1 eV the lower, those comparisons leave out the other methods' values that involve this charge, as a film's means always do. They leave out those values in every method where HSE06's hole didn't stay at the defect, and r²SCAN's lies over 0.2 eV above one that spread or went elsewhere. A formation energy has the Fermi level at the same method's conduction edge and has Kumagai and Oba's correction for a charge's images. A level (q/q′) is the Fermi level at which those charges' lowest forms tie. Unless they say otherwise, levels are counted from the same method's conduction edge in the perfect cell, with its atoms at rest, so a positive one is in the band. The valence edge is that cell's highest filled level, and a level under it means that the holes would rather be in the band. Two charges' forms may lie at different places, and what is calculated from both then includes the energy of that move. The edges are from a 2×2×2 mesh through Γ. Electrons that spread over more than a quarter of the atoms are the band's, and give no value. Atoms' charges and spins, lengths and harmonic wavenumbers are r²SCAN's, the last with all but the defect's own atoms held. A free energy adds the ideal gases, those atoms' modes and an O₂'s spin states, less the chosen O's three modes for each O of the film that those atoms include or replace, and no other change in the film's vibrations or edges. To see whether the glass itself had relaxed, each of r²SCAN's forms was undone and relaxed, which can miss a gain. A form one hop away wasn't, and may include one. It's the end of a hop that was recorded, and others may end lower. In, Ga and Zn count as bonded to O, F or N within 2.65, 2.35 and 2.5 Å, and to Cl within 0.35 more. Two anions are bonded within 2.1 Å, or 2.3 with Cl. A metal's count of O leaves out an added O₂. Its bond to O is broken or made if it passes that length by 0.15 Å on both sides. Coordinates are in Å from the middle of the defect's anions, or from the O that has most of a lone hole, as are a form's distances to the chosen site and to other forms. The film's change leaves out any atom that is added or taken out, with its bonds.", "film's_making": "The film is modelled by 8 cubic, periodic and stoichiometric cells of 168 atoms, with no surface and no hydrogen of their own. A learned potential cooled each from a melt, at 10 K/ps from 1,900 to 700 K, at no pressure. r²SCAN relaxed the cells to zero pressure, though a cube keeps a shear stress of about 1 GPa, and aged them: it put a vacancy (neutral, and +2) or a proton at each O, or a hydride beside each metal atom, relaxed, undid that and relaxed again, and kept any form that was over 0.04 eV lower with no O–O or metal–metal bond. A wider search can still find lower ones. A sputtered or ALD film isn't made so, and its structure may differ.", "known_errors": "At 30 sites of ten such defects in three compositions, r²SCAN's search was repeated with up to twice the starts and other random shakes. Of their 55 forms, 51 kept their energy within 0.05 eV. The other four differed by 0.3 to 0.5 eV (20 to 35% of r²SCAN's mean gap), two each way, so a search can miss a lower form. In cells four times as large, relaxed again in r²SCAN at the lower cutoff and with no new search, 55 formation energies moved by 0.13 eV, and 39 levels by 0.12 (root mean squares; both about 9% of that gap). Those of charged added O, of two holes and of two trapped electrons moved by up to 0.5. One lone hole spread further there. At the same structures, 16 r²SCAN levels differed in VASP by 0.04 eV, and 47 formation energies by 0.08 (root mean squares; 3 and 6% of that gap). From each method's conduction edge, 27 two-electron levels of added O, and of N, F or Cl in an O's place, lay on average 0.60 eV higher in r²SCAN than in the RPA with G₀W₀'s edge, and 0.42 higher in HSE06 (20 and 14% of G₀W₀'s gap). DD-PBE0's and HISS's differed from the RPA's by 2 and 4% of it (root mean squares).", "lab_check": "No energy or level of this defect in an amorphous film was compared with a measurement, so those and their trends with composition are unchecked. We found no sound measured energy of a peroxide of In, Ga or Zn. In crystals, the enthalpies of making Li₂O₂, SrO₂ and BaO₂ from their metals' oxides and O₂ were compared with measured ones, at 298 K and with r²SCAN's harmonic modes. HSE06's were too high by 0.29 eV for each added O (a root mean square; 49% of their size), which misses our bar of 0.2 eV, DD-PBE0's by 49%, HISS's by 41% and r²SCAN's by 27%. HSE06's changes between metals were off by 17% of the measured changes, within our bar of 50%. In crystalline β-Ga₂O₃ a spin resonance is put down to a hole that traps itself on one O, though that is disputed. r²SCAN's search found none there, which is a miss. HSE06's direct relaxation was added after that, and so doesn't count, but traps one, with its level 0.14 eV (3% of the gap) over the valence edge. HSE06's gap of amorphous InGaZnO₄ is 21% under measured ones, and DD-PBE0's and HISS's are 8 to 9% over.", "cell": {"atoms": "In24 Ga24 Zn24 O96", "side_Å": 12.92, "film's_density_g/cm³": 5.84}, "site": "cell 8, site 159, an O that was chosen for having the largest share of its cell's highest filled level in r²SCAN", "that_O_in_the_perfect_film": {"its_metals_(and_how_many_O_each_has)": "Zn at 1.87 Å (4 O), Zn at 1.90 Å (4 O), In at 2.06 Å (6 O)", "Bader_charge_e": -1.28, "electron's_potential_energy_over_the_mean_at_O_eV": 0.71, "atoms_within_3.5_Å_of_it_xyz": "O 0.00 0.00 0.00; Zn 1.63 -0.52 0.76; Zn -1.27 -1.37 0.34; In 0.23 1.81 -0.96; O -0.87 0.86 -2.63; O -0.98 -2.40 -1.34; O 1.59 0.46 2.44; O -1.89 2.37 -0.53; Zn -1.21 -1.05 -2.74; O 1.60 -2.65 0.77; O -3.15 -0.82 0.39; O 0.41 3.12 0.94; O 2.56 1.63 -1.30; O -1.68 1.31 2.53; O -1.09 -2.33 2.09; Zn 0.88 -3.04 -1.00; In -3.09 1.29 0.82; O 3.41 -0.54 0.06"}, "cell's_gap_eV": {"r²SCAN": 1.45, "HSE06": 2.57, "DD-PBE0": 3.51, "HISS": 3.45, "HSE06, relaxed": 2.63}, "calculated_static_permittivity_in_the_correction": 13.1, "charges": [{"charge": "+2", "starting_structures": "51, of which 6 shared their charge with a band, or had no bond to hold it", "it_is": "a peroxide ion", "bonds": ["O–O at 1.515 Å"], "its_anions": [{"atom": "O", "its_metals_(and_how_many_O_each_has)": "Zn at 1.88 Å (4 O), In at 2.43 Å (6 O), Zn at 2.49 Å (5 O)", "Bader_charge_e": -0.7}, {"atom": "O", "its_metals_(and_how_many_O_each_has)": "Zn at 2.01 Å (5 O), Zn at 2.09 Å (4 O)", "Bader_charge_e": -0.72}], "from_the_chosen_site_Å": 2.79, "film's_change": {"furthest_move": "Zn by 0.99 Å", "move_over_0.5_Å": "2 Zn and 3 O", "bonds_broken": "2 Zn–O", "bonds_made": "2 Zn–O"}, "atoms_within_3.5_Å_xyz": "O -0.20 0.72 -0.09; O 0.20 -0.72 0.09; Zn -1.25 -0.93 1.46; Zn 1.36 1.54 0.56; Zn 1.16 -1.13 -1.72; O -0.37 -0.63 -2.75; In -2.54 1.38 -0.28; O -2.89 -0.35 0.75; O -1.08 0.09 3.06; O 3.03 -0.91 -1.41; In 1.29 -2.77 1.64; O -1.06 -2.99 1.44; O 2.38 1.06 2.31", "its_own_atoms'_wavenumbers_cm⁻¹": [813, 513, 431, 229, 195, 143], "formation_energy_eV": {"r²SCAN": 3.45, "HSE06": 3.86, "DD-PBE0": 4.67, "HISS": 4.76, "HSE06, relaxed": 3.9}, "of_which_the_images'_correction_in_r²SCAN_eV": 0.41}, {"charge": "+1", "starting_structures": "11, of which 10 spread the hole over many atoms", "atoms_with_at_least_0.1_of_the_hole's_spin": [{"atom": "O", "its_metals_(and_how_many_O_each_has)": "Zn at 1.92 Å (4 O), In at 2.20 Å (6 O), Zn at 2.24 Å (5 O)", "Bader_charge_e": -0.85, "spin": 0.73}, {"atom": "O", "its_metals_(and_how_many_O_each_has)": "Zn at 1.96 Å (5 O), Zn at 2.05 Å (4 O), Zn at 2.07 Å (4 O), In at 2.15 Å (6 O)", "Bader_charge_e": -1.22, "spin": 0.1, "from_the_first_Å": 2.55}], "from_the_chosen_site_Å": 2.78, "film's_change": {"furthest_move": "Zn by 0.92 Å", "move_over_0.5_Å": "2 Zn and 2 O", "bonds_broken": "2 Zn–O", "bonds_made": "3 Zn–O"}, "atoms_within_3.5_Å_xyz": "O 0.00 0.00 0.00; Zn 1.85 -0.26 0.46; In -2.15 0.26 -0.38; Zn -0.52 -1.89 1.08; O 1.23 -2.21 0.27; O -2.28 -1.62 0.49; O -1.88 1.58 1.50; O -1.56 1.90 -1.53; O 1.53 1.99 1.57; O -0.65 -1.15 2.90; O 0.14 -1.87 -2.76; Zn -0.02 2.30 -2.48; O 3.35 0.57 -0.53; Zn 1.68 -2.46 -1.73; In -0.32 2.89 1.94", "formation_energy_eV": {"r²SCAN": 1.9, "HSE06": 2.25, "DD-PBE0": 2.64, "HISS": 2.64}, "of_which_the_images'_correction_in_r²SCAN_eV": 0.1, "the_hole_as_it_relaxed_in_HSE06_directly,_with_that_method's_lengths_and_spins": {"atoms_with_at_least_0.1_of_the_hole's_spin": [{"atom": "O", "its_metals_(and_how_many_O_each_has)": "Zn at 1.95 Å (4 O), Zn at 2.05 Å (4 O), In at 2.24 Å (6 O)", "spin": 0.82}], "from_the_chosen_site_Å": 0.1, "from_the_other_charges'_forms_Å": {"+2": 2.9}, "film's_change": {"furthest_move": "Zn by 0.21 Å"}, "formation_energy_eV": {"HSE06, relaxed": 2.27}}}], "between_the_charges'_forms_in_r²SCAN_Å": {"+2 and +1": 1.3}, "levels_from_the_conduction_edge_eV": {"(+2/0)": {"r²SCAN": -1.72, "HSE06": -1.93, "DD-PBE0": -2.34, "HISS": -2.38, "HSE06, relaxed": -1.95}, "(+2/+1)": {"r²SCAN": -1.55, "HSE06": -1.61, "DD-PBE0": -2.04, "HISS": -2.12, "HSE06, relaxed": -1.63}, "(+1/0)": {"r²SCAN": -1.9, "HSE06": -2.25, "DD-PBE0": -2.64, "HISS": -2.64, "HSE06, relaxed": -2.27}}, "those_levels_over_the_valence_edge_eV": {"(+2/0)": {"r²SCAN": -0.27, "HSE06": 0.64, "DD-PBE0": 1.18, "HISS": 1.07, "HSE06, relaxed": 0.68}, "(+2/+1)": {"r²SCAN": -0.1, "HSE06": 0.96, "DD-PBE0": 1.48, "HISS": 1.33, "HSE06, relaxed": 1.0}, "(+1/0)": {"r²SCAN": -0.45, "HSE06": 0.32, "DD-PBE0": 0.88, "HISS": 0.81, "HSE06, relaxed": 0.36}}, "correlation_energy_U,_the_second_electron's_level_less_the_first's_eV": {"r²SCAN": -0.34, "HSE06": -0.64, "DD-PBE0": -0.6, "HISS": -0.52, "HSE06, relaxed": -0.65}, "notes": ["At charge +1, relaxing in HSE06 led to another structure, with a move of 0.7 Å, so that has no value.", "At charge +1, r²SCAN's search also reached a form that is 0.32 eV lower, but isn't counted, as it spreads its hole over many atoms.", "In r²SCAN the level (+2/0) is under the valence edge, so that charge's holes would rather be in the band.", "In r²SCAN the level (+2/+1) is under the valence edge, so that charge's holes would rather be in the band.", "In r²SCAN the level (+1/0) is under the valence edge, so that charge's holes would rather be in the band."], "note_on_the_runs": "A run of rough relaxations has up to four, with the time of all and the steps of the longest.", "run_times": ["rough r²SCAN relaxations of a search, in our DFT code, 32 runs (168 atoms): 143 to 2,435 s each on 4 vCPUs (AMD EPYC, Intel Xeon).", "relaxations with a learned potential, and not DFT (168 atoms): 7 s on one shared H100.", "r²SCAN relaxation and single point, in our DFT code, 2 runs (168 atoms): 272 to 700 s each on 8 vCPUs (AMD EPYC, Intel Xeon).", "single points in HSE06, DD-PBE0, HISS, with the search for lower states, in our DFT code, 2 runs (168 atoms): 54 to 180 s each on one H100.", "HSE06 relaxation and single point, in our DFT code, 3 runs (168 atoms): 35 to 63 s each on one H100.", "r²SCAN force constants by finite differences, in our DFT code, 2 runs (168 atoms): 340 to 1,325 s each on 8 vCPUs (Intel Xeon).", "r²SCAN relaxation and single point, in our DFT code (168 atoms): 18 s on one H100.", "rough r²SCAN relaxations of a search, in our DFT code (168 atoms): 45 s on 8 vCPUs (AMD EPYC).", "single points in HSE06, DD-PBE0, HISS, with the search for lower states, in our DFT code (168 atoms): 57 s on one H200.", "HSE06 relaxation and single point, in our DFT code (168 atoms): 29 s on one H200.", "single points in r²SCAN, HSE06, DD-PBE0, HISS, with the search for lower states, in our DFT code (168 atoms): 133 s on one H100.", "single points in HSE06, with the search for lower states, in our DFT code (168 atoms): 36 s on one H200."]}